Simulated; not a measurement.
{"formula": "YGa", "space_group": "Cmcm", "property": "relaxed structure and ground state", "method": {"name": "RPBE", "program": "dft", "in_general": "The crystal is relaxed with density functional theory in a plane-wave PAW code, using RPBE, a GGA functional, with spin. DFT starts from a learned potential's guess (PET-MAD or PET-OMat) where that lies near the starting structure, and from the starting structure too where the guess goes far. A few collinear magnetic orders are tried wherever a moment survives, and the relaxation keeps the starting symmetry unless such an order lowers it. All this is at 0 K, for perfectly ordered crystals, without zero-point energy, spin–orbit coupling, a Hubbard U or long-range dispersion forces."}, "structure": {"cell": {"a": 4.385, "b": 11.016, "c": 4.112}, "sites": [["Y", "4c", 0, 0.1391, 0.25], ["Ga", "4c", 0, 0.4236, 0.25]], "relaxed_in": "RPBE", "starting_structure": "a measured one from the Crystallography Open Database", "before_relaxation": {"space_group": "Cmcm", "cell": {"a": 4.302, "b": 10.86, "c": 4.073}, "sites": [["Y", "4c", 0, 0.138, 0.25], ["Ga", "4c", 0, 0.417, 0.25]]}}, "values": {"volume_Å3_per_atom": 24.83, "density_g_per_cm3": 5.3, "formation_energy_eV_per_atom": -0.657, "band_gap_eV": 0.0, "magnetic_order": "none"}, "measured": ["Measured at an unlisted temperature: a = 4.302 Å, b = 10.860 Å and c = 4.073 Å (Schob and Parthé, Acta Crystallographica 19, 214, 1965; COD 2310244). The relaxed volume is 4.4% larger. In the measured cell, the relaxed fractional coordinates put every atom within 0.08 Å of its measured place."], "notes_on_the_results": {"notes": ["Relaxed YGa: space group Cmcm, 4 atoms in the primitive cell, 24.83 Å³ per atom, 5.30 g/cm³", "Neighbours: Y has 7 Ga (4 at 3.08, 1 at 3.13 and 2 at 3.23 Å) and 6 Y (2 at 3.69 and 4 at 3.87 Å). Ga has 2 Ga at 2.66 Å (101° apart) and 7 Y (4 at 3.08, 1 at 3.13 and 2 at 3.23 Å).", "Formation energy: −0.657 eV per atom, from hcp Y (space group P6_3/mmc) and α-Ga (space group Cmce).", "Magnetism: no moments. No lower state came from starting with parallel or opposed spins. The first, coarse run had moments, which died in the relaxation.", "Band gap (RPBE): none, so it is a metal. The density of states at the Fermi level, averaged over about 0.1 eV, is 0.93 per eV per atom."]}, "run_times": {"this_calculation": ["RPBE single point, 14 runs: from 4 s (4 atoms, 120 k-points, spin-polarised) to 14 s (8 atoms, 168 k-points, spin-polarised, light settings) on 4 vCPUs, summing to 1.8 min.", "RPBE single point, 2 runs (8 atoms, 192 k-points, spin-polarised, light settings): 5 to 7 s each on 16 vCPUs (AMD EPYC).", "RPBE relaxation, 2 runs (4 atoms, 400 k-points, spin-polarised, 5 steps): 15 to 26 s each on 4 vCPUs.", "RPBE relaxation (4 atoms, 2,048 k-points, 5 steps): 8 s on 16 vCPUs (AMD EPYC).", "RPBE single point with band energies (4 atoms, 480 k-points, bands at 347 k-points): 6 s on 4 vCPUs (AMD EPYC).", "Together these used 16 vCPU-minutes."]}}